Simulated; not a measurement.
{"formula": "Sc2SnTe", "space_group": "I4_1/amd", "property": "band gap", "method": {"name": "HSE06, without phonons or spin–orbit coupling, but for the values that name the coupling", "program": "dft", "known_error": "In our tests HSE06 closed several narrow gaps, of up to 0.3 eV, and an optical one of 0.75 eV. A zero can also be false where the real crystal has a lower symmetry."}, "notes": ["The calculation keeps the crystal's symmetry, so it could miss a gap that needs orbitals or charges to order, or atoms to pair."], "structure": {"origin_choice": 2, "cell": {"a": 5.866, "c": 11.772}, "sites": [["Sc", "8e", 0, 0.25, 0.1204], ["Sn", "4a", 0, 0.75, 0.125], ["Te", "4b", 0, 0.25, 0.375]], "relaxed_in": "r²SCAN+rVV10", "starting_structure": "a calculated one from the Alexandria database"}, "values": {"band_gap_eV": 0.0, "band_gap_with_spin_orbit_eV": 0.0}, "ground_state": {"method": "r²SCAN+rVV10", "program": "dft", "energy_above_hull_meV_per_atom": 36, "band_gap_eV": 0.0, "band_gap_with_spin_orbit_eV": 0.0, "magnetic_order": "none"}, "notes_on_the_results": {"notes": ["When HSE06 is made self-consistent with spin–orbit coupling, there is still no gap."]}, "run_times": {"this_property": ["HSE06 single point with band energies (8 atoms, 75 k-points, bands at 7 k-points): 19 s on 16 vCPUs (AMD EPYC).", "r²SCAN+SOC single point with band energies (8 atoms, 147 k-points, with a search for the band edges over many further k-points): 23 s on 16 vCPUs (AMD EPYC).", "HSE06+SOC single point with band energies (8 atoms, 75 k-points, bands at 1 k-point): 60 s on 32 vCPUs (AMD EPYC).", "r²SCAN single point, 2 runs (8 atoms): 6 s (75 k-points) and 9 s (432 k-points) on 4 vCPUs (AMD EPYC).", "r²SCAN single point with band energies (8 atoms, 245 k-points, bands at 105 k-points): 18 s on 4 vCPUs (AMD EPYC).", "Together these used 45 vCPU-minutes."]}}